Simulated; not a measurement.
{"formula": "CaF2", "space_group": "Fm-3m", "property": "a dopant's or impurity's charge states, levels and formation energy", "of": {"defect": "Er on Ca's site"}, "series": ["Guests on Ca's site in CaF2 (Fm-3m)", "Er on Ca's site in different crystals"], "results": {"r²SCAN": {"method": {"name": "r²SCAN supercell at one k-point, searched from several starting structures in PBEsol, corrected for its size, and set against HSE06's band edges, with the energies of the states that are stable or nearly so from a larger supercell of 117 atoms, with the 4f electrons of Er held in the core, as many as Er³⁺ has", "program": "VASP 6.6.1 for the supercells and the alignment of the band edges, and our DFT code for the host's permittivities, gap in HSE06 and competing phases, with our own scripts for the search, the relaxations and the size correction", "known_error": "As it's run here, 16 levels of single donors were 0.12 eV from measured ones on average, or 39% of their mean depth. It gave no value for 4 more, which may be the harder ones. The tests of the method as it's run here weren't blind: the calculation, and our rules for which values count, were refined after results on those cases had been seen, though nothing was fitted to them. With earlier builds and no larger supercell, a blind test missed our pass mark on 20 donors, whose depths were 0.15 eV from measured ones on average (75% of the mean depth). Any level at which the 4f shell of Er gains or loses an electron is missing, and so is any charge that needs one. Formation energies were checked only for 8 interstitial 3d metals in Si, and were 0.43 eV (16%) from measured ones on average, and mostly too low.", "formation_energies": "They are VASP's, all raised by 0.33 eV, which is our DFT code's difference from it on single points at a charge of +1, each with its own elements. That is because VASP's PAW files here are lighter. At a charge of 0 the shifted energy still lies about 0.12 eV above our DFT code's. The codes' difference can change with the guest's valence and bonds, so at another charge most of that shift may not apply."}, "values": {"host_band_gap_in_HSE06_eV": 9.44, "stable_charges": [1, 0], "further_charges_may_be_stable": true, "transition_levels": [{"charges": "+1/0", "above_valence_band_eV": null, "below_conduction_band_eV": null}], "formation_energy_with_fermi_level_at_valence_band_top_eV": {"+1": -6.41, "0": null, "-1": 11.83}, "formation_energy_with_fermi_level_in_mid_gap_eV": -1.69, "growth_for_these_energies": {"chemical_potentials_from_elements_at_0_K_eV": {"Er": 0.0, "Ca": 0.0}}, "unpaired_electrons_outside_4f_shells": {"+1": 0, "0": 1}}, "bader_charges": {"method": "Bader's partition of r²SCAN's density in our DFT code, on VASP's structures and spins, in units of e. They are usually much smaller than formal charges.", "by_the_cell's_charge": {"+1": {"guest": 2.39, "atom_that_it_replaces": 1.69, "nearest_neighbours": [{"element": "F", "count": 8, "mean_charge": -0.83, "in_the_perfect_crystal": -0.85}]}}}, "second_code": {"method": "Our DFT code repeated the stable states in r²SCAN as single points on VASP's structures and spins, with its own PAW files and its own energies of the elements. It then searched each for a lower electronic state, with the spin free and the atoms held. The structures, the band edges, any change in a larger supercell and any hydrogen-like estimate are taken from the first calculation, so those aren't checked. For a localised carrier only the closed shell at its structure was repeated, since its energy is taken from that.", "formation_energy_from_the_elements_in_mid_gap": {"VASP_eV": -2.02, "dft_eV": -1.69, "difference_as_percent": 16.3}, "search_by_charge": {"+1": "It found no state more than 0.05 eV lower."}}}, "HSE06": {"method": {"name": "HSE06 supercell at one k-point, with the atoms relaxed from where r²SCAN left them after a search in PBEsol, and corrected for its size, with r²SCAN's changes of energy in a larger supercell of 117 atoms, with the 4f electrons of Er held in the core, as many as Er³⁺ has", "program": "Our DFT code, after the semilocal runs in VASP 6.6.1, with our own scripts for the search, the relaxations and the size correction", "known_error": "As it's run here, 19 levels of single donors were 0.10 eV from measured ones on average, or 32% of their mean depth. It gave no value for 1 more, which may be the harder ones. The tests of the method as it's run here weren't blind: the calculation, and our rules for which values count, were refined after results on those cases had been seen, though nothing was fitted to them. With an earlier build of VASP, no larger supercell and the atoms held, a blind test missed our pass mark on 20 donors, whose depths were 0.13 eV from measured ones on average (59% of the mean depth). Any level at which the 4f shell of Er gains or loses an electron is missing, and so is any charge that needs one."}, "values": {"host_band_gap_eV": 9.44, "stable_charges": [1, 0], "further_charges_may_be_stable": true, "transition_levels": [{"charges": "+1/0", "above_valence_band_eV": 8.91, "below_conduction_band_eV": 0.54}], "capture_of_a_carrier": {"charge_before": 0, "captures": "hole", "zero_phonon_line_eV": 8.91, "relaxation_energy_eV": 1.89, "mean_phonon_energy_meV": 45, "huang_rhys_factor": 42.0, "classical_barrier_to_nonradiative_capture_eV": 6.49, "emission_peak_if_radiative_eV": 7.01, "emission_width_at_300_K_eV": 0.82}}}, "DD-RSH-CAM": {"method": {"name": "DD-RSH-CAM supercell at one k-point, with the atoms relaxed from where r²SCAN left them after a search in PBEsol, and corrected for its size, with r²SCAN's changes of energy in a larger supercell of 117 atoms, with the 4f electrons of Er held in the core, as many as Er³⁺ has", "program": "Our DFT code, after the semilocal runs in VASP 6.6.1, with our own scripts for the search, the relaxations and the size correction", "known_error": "As it's run here, 20 levels of single donors were 0.15 eV from measured ones on average, or 50% of their mean depth, and mostly too deep. The tests of the method as it's run here weren't blind: the calculation, and our rules for which values count, were refined after results on those cases had been seen, though nothing was fitted to them. With an earlier build of VASP, no larger supercell and the atoms held, a blind test missed our pass mark on 17 donors, whose depths were 0.19 eV from measured ones on average (79% of the mean depth). Any level at which the 4f shell of Er gains or loses an electron is missing, and so is any charge that needs one."}, "values": {"host_band_gap_eV": 13.34, "stable_charges": [1, 0, -1], "further_charges_may_be_stable": true, "transition_levels": [{"charges": "+1/0", "above_valence_band_eV": 11.88, "below_conduction_band_eV": 1.47}, {"charges": "0/-1", "above_valence_band_eV": 12.49, "below_conduction_band_eV": 0.85}], "capture_of_a_carrier": {"charge_before": 0, "captures": "hole", "zero_phonon_line_eV": 11.88, "relaxation_energy_eV": 1.96, "mean_phonon_energy_meV": 46, "huang_rhys_factor": 42.5, "classical_barrier_to_nonradiative_capture_eV": 12.54, "emission_peak_if_radiative_eV": 9.91, "emission_width_at_300_K_eV": 0.84}}}}, "agreement": "The functionals r²SCAN, HSE06 and DD-RSH-CAM agree that this defect can turn positive (a donor level), but not on whether it can also turn negative (an acceptor level): in r²SCAN and HSE06 it is stable at a charge of +1 and 0; in DD-RSH-CAM at +1, 0 and −1. A level counts here however deep it is, and needn't dope the crystal. Further charges may be stable in each. The one level that can be compared is (+1/0): HSE06 and DD-RSH-CAM put it 94% and 89% of the way up their gaps, and differ by 5% of the gap. Levels that aren't settled in r²SCAN are left out of this comparison, and may differ more. These results aren't independent: the hybrids start from r²SCAN's structures and spins, or from each other's, and try no other charge, and r²SCAN takes HSE06's band edges.", "formation_energy_from_the_elements_in_mid_gap": {"about": "The guest comes from its element at 0 K, and any atom that it replaces returns to its own, so no compound limits their chemical potentials. The Fermi level is in the middle of HSE06's gap, and each method has its own lowest charge there. The elements have r²SCAN's structures and magnetic orders in each method, but for weak moments and moves worth under 0.05 eV, and any change that r²SCAN found in a larger supercell is added in each. Unless it's noted otherwise, the r²SCAN and rev-vdW-DF2 values are VASP's, shifted by our DFT code's difference from it on single points in r²SCAN. The HSE06 value comes from the same code and supercells as its levels, with no dispersion forces. The rev-vdW-DF2 value comes from single points in VASP on r²SCAN's structures and spins, at each charge within 0.5 eV of the lowest in r²SCAN. HSE06's and rev-vdW-DF2's formation energies haven't been checked against measurements. The shift of VASP's values is 0.33 eV upwards. The 4f electrons of Er are held in the core, in the metal too, which may move all these values alike by some tenths of an eV.", "r²SCAN": {"program": "VASP, shifted towards our DFT code", "charge": 1, "energy_eV": -1.69}, "HSE06": {"program": "our DFT code", "charge": 1, "energy_eV": -1.75, "by_charge_with_fermi_level_at_valence_band_top_eV": {"+1": -6.48, "0": 2.43}}, "rev-vdW-DF2": {"program": "VASP, shifted towards our DFT code", "charge": 1, "energy_eV": -1.36}, "agreement": {"on_the_sign": "they agree", "spread_eV": 0.39, "spread_as_percent_of_the_mean_size": 24}}, "explaining_quantities": {"about": "These are for the first supercell, and the charges that came out stable, except those whose energy is only an estimate. Each functional relaxes from the last one's structure, and stops once it's predicted to gain under 8 meV more (16 in r²SCAN, after its first step), so distances may be a few hundredths of an Å off its own minimum, or still the last one's. One k-point can split bonds that should be equal, by as much as 6% for a soft centre in a narrow gap, and so a splitting of that size doesn't show a real distortion. A guest's move off its site may be false too. Orbitals are Kohn–Sham ones at the supercell's one k-point, which misses the band edges, and count from that functional's own valence-band top with no correction for the cell's charge, so they aren't transition levels. The nearest atoms needn't all be bonded.", "host_band_edges_on_r²SCAN's_structure_with_the_mean_potentials_aligned": {"r²SCAN": {"valence_band_top_eV": 0.0, "conduction_band_bottom_eV": 8.04}, "HSE06": {"valence_band_top_eV": -1.04, "conduction_band_bottom_eV": 8.41}}, "host_static_permittivity_in_r²SCAN_principal_values": [7.2, 7.2, 7.2], "r²SCAN": {"moments_and_shares": "within VASP's atomic spheres", "nearest_atoms_of_the_replaced_atom_Å": {"F": [2.35, 2.35, 2.35, 2.35, 2.35, 2.35, 2.35, 2.35]}, "by_charge": {"+1": {"no_atom_moved_in_this_functional": true, "nearest_atoms_Å": {"F": [2.26, 2.26, 2.26, 2.25, 2.26, 2.25, 2.26, 2.26]}, "guest_off_its_site_Å": 0.0, "largest_move_of_a_host_atom_Å": 0.1, "the_cell's_moment_μB": 0, "highest_filled_orbital": {"eV": -0.11, "percent_on_the_guest": 0}, "lowest_empty_orbital": {"eV": 8.53, "percent_on_the_guest": 10}}, "0": {"is_settled": false, "nearest_atoms_Å": {"F": [2.35, 2.35, 2.36, 2.36, 2.36, 2.36, 2.36, 2.36]}, "guest_off_its_site_Å": 0.01, "largest_move_of_a_host_atom_Å": 0.06, "percent_of_the_trapped_carrier_on_the_guest": 84}}}, "HSE06": {"moments_and_shares": "Hirshfeld's and Voronoi's, in our DFT code", "nearest_atoms_of_the_replaced_atom_Å": {"F": [2.35, 2.35, 2.35, 2.35, 2.35, 2.35, 2.35, 2.35]}, "by_charge": {"+1": {"nearest_atoms_Å": {"F": [2.27, 2.27, 2.27, 2.27, 2.27, 2.27, 2.27, 2.27]}, "guest_off_its_site_Å": 0.0, "largest_move_of_a_host_atom_Å": 0.08, "the_cell's_moment_μB": 0, "highest_filled_orbital": {"eV": -0.12, "percent_on_the_guest": 0}, "lowest_empty_orbital": {"eV": 9.94, "percent_on_the_guest": 2}}, "0": {"nearest_atoms_Å": {"F": [2.28, 2.28, 2.29, 2.29, 2.38, 2.38, 2.39, 2.39]}, "guest_off_its_site_Å": 0.17, "largest_move_of_a_host_atom_Å": 0.15, "the_cell's_moment_μB": 1, "moment_on_the_guest_μB": 0.33, "highest_filled_orbital": {"eV": 8.05, "percent_on_the_guest": 24}, "lowest_empty_orbital": {"eV": 9.86, "percent_on_the_guest": 7}}}}, "DD-RSH-CAM": {"moments_and_shares": "Hirshfeld's and Voronoi's, in our DFT code", "nearest_atoms_of_the_replaced_atom_Å": {"F": [2.35, 2.35, 2.35, 2.35, 2.35, 2.35, 2.35, 2.35]}, "by_charge": {"+1": {"nearest_atoms_Å": {"F": [2.27, 2.27, 2.27, 2.27, 2.27, 2.27, 2.27, 2.27]}, "guest_off_its_site_Å": 0.0, "largest_move_of_a_host_atom_Å": 0.08, "the_cell's_moment_μB": 0, "highest_filled_orbital": {"eV": -0.12, "percent_on_the_guest": 0}, "lowest_empty_orbital": {"eV": 13.85, "percent_on_the_guest": 1}}, "0": {"nearest_atoms_Å": {"F": [2.28, 2.29, 2.29, 2.29, 2.38, 2.38, 2.38, 2.38]}, "guest_off_its_site_Å": 0.17, "largest_move_of_a_host_atom_Å": 0.15, "the_cell's_moment_μB": 1, "moment_on_the_guest_μB": 0.34, "highest_filled_orbital": {"eV": 9.95, "percent_on_the_guest": 25}, "lowest_empty_orbital": {"eV": 13.82, "percent_on_the_guest": 3}}, "-1": {"nearest_atoms_Å": {"F": [2.27, 2.27, 2.27, 2.27, 2.49, 2.49, 2.49, 2.49]}, "guest_off_its_site_Å": 0.28, "largest_move_of_a_host_atom_Å": 0.25, "the_cell's_moment_μB": 0, "highest_filled_orbital": {"eV": 10.24, "percent_on_the_guest": 21}, "lowest_empty_orbital": {"eV": 13.91, "percent_on_the_guest": 3}}}}}, "structure": {"host": {"relaxed_in": "r²SCAN", "relaxed_by": "our DFT code", "cell": {"a": 5.438}, "sites": [["Ca", "4a", 0, 0, 0], ["F", "8c", 0.25, 0.25, 0.25]], "starting_structure": "a measured one from the Crystallography Open Database"}, "defect_in_r²SCAN": {"supercell_vectors_Å": [[-2.719, 5.438, 8.157], [8.157, 5.438, 2.719], [-8.157, 5.438, -2.719]], "the_16_nearest_atoms_from_the_guest_by_charge_Å": {"+1": [["F", 1.3, -1.3, -1.3], ["F", -1.3, 1.3, -1.3], ["F", -1.3, -1.31, -1.3], ["F", 1.3, 1.3, -1.3], ["F", 1.3, -1.31, 1.3], ["F", -1.3, 1.31, 1.3], ["F", 1.3, 1.3, 1.3], ["F", -1.3, -1.3, 1.3], ["Ca", 2.73, 0.0, 2.75], ["Ca", 2.75, 0.0, -2.74], ["Ca", -2.75, 0.0, 2.74], ["Ca", -2.74, 0.0, -2.75], ["Ca", 0.01, 2.75, 2.74], ["Ca", -2.74, 2.75, 0.01], ["Ca", -0.01, 2.74, -2.74], ["Ca", 2.74, 2.75, -0.01]], "0, not settled": [["F", -1.3, -1.39, 1.38], ["F", -1.3, 1.39, 1.38], ["F", -1.31, 1.39, -1.39], ["F", -1.31, -1.39, -1.39], ["F", 1.31, -1.39, -1.38], ["F", 1.31, 1.39, -1.38], ["F", 1.32, -1.38, 1.38], ["F", 1.32, 1.38, 1.38], ["Ca", -2.7, 0.0, 2.7], ["Ca", 2.71, 0.0, -2.7], ["Ca", -2.7, -2.71, 0.0], ["Ca", -2.71, 0.0, -2.71], ["Ca", -2.7, 2.71, 0.0], ["Ca", 2.71, -2.71, 0.0], ["Ca", 2.72, 0.0, 2.71], ["Ca", 2.72, 2.71, 0.0]]}}}, "notes": {"on all the methods": ["Charges from +1 to −1 were calculated, in a supercell of 60 atoms whose images lie 10.2 Å apart. There, at one mean-value k-point, away from Γ, VASP relaxed 16 defect structures with PBEsol, and then, with r²SCAN, the best at each charge that the defect held. A relaxation stops, often at its first step in the second functional, once it is predicted to gain under 4 meV more in the first or 8 meV in the second (16 after its first step), and that gain is counted. One that runs out of steps may have up to 50 meV left. The size correction (after Kumagai and Oba) uses a static permittivity of 7.2. Of the structures in PBEsol, 4 began from random distortions, at a charge of +1. Where PBEsol left other forms near the best there, the lowest few were relaxed in r²SCAN too. Last, two in PBEsol began from the best structure of a nearby charge. That stage found no clearly lower state that is counted.", "The 4f electrons of Er are held in the core, so any band edge, level or trapping that they would bring is left out.", "Only the nearest neighbours are listed, so longer bonds may be left out.", "Every value leaves out spin–orbit coupling, which in r²SCAN hardly changes the host's gap.", "The host was relaxed with its symmetry kept. On a coarser k-mesh that both codes took, VASP's gap with the supercell's PAW files differs from our DFT code's in HSE06 by −0.006 eV (−0.1%), and in DD-RSH-CAM by −0.030 eV (−0.2%).", "DD-RSH-CAM's share of exact exchange comes from the electronic permittivity in r²SCAN, and wasn't made self-consistent. Fitted to the screening in the random-phase approximation on r²SCAN's bands, its inverse range is 1.51 Å⁻¹.", "The search can still miss a lower structure. In 91 settled defects of a random sample, twelve further random starting structures at each charge that they held lowered the least energy at some Fermi level by over 0.1 eV in 11, in r²SCAN's first supercell. The median of those falls was 0.4 eV (17% of the gap), and the largest 1.9 eV. Counting unstable charges too, 27 of 424 states fell by over 0.1 eV. This record's values include no such further random structures.", "To scale any error here, 0.1 eV is 1.1% of this crystal's gap in HSE06. The tests and other runs of ours that the methods' notes cite mostly used earlier builds of the programs."], "on r²SCAN": ["Aligned by the mean electrostatic potential, HSE06's valence-band top lies 1.04 eV below r²SCAN's, and its conduction-band bottom 0.37 eV above r²SCAN's, whose gap is 8.04 eV with the supercell's settings. Unless it is said below, a deep level stays put while those edges move, so its depth changes by that edge's shift.", "With r²SCAN, VASP also relaxed the states that are stable or nearly so in a larger supercell, of 117 atoms whose images lie 12.8 Å apart, and corrected them likewise. That changed their energies by +0.05 eV at +1 and −0.01 eV at 0 with the electron trapped. The results include those changes, while the structures and the relaxation that follows a capture are the first cell's. Any other charge takes the change of the nearest one that was repeated without a trapped carrier. Counting from the valence-band top, the first cell alone gave (+1/0) at 8.12 eV. Not all of that is settled.", "It isn't known whether the defect can turn negative.", "At a charge of +1, it has 8 F at 2.26 Å, where Ca had 8 F at 2.35 Å. At a charge of 0 the defect has the localised electron. 84% of its orbital is on one Er. The Er's 8 bonds to F, of 2.26 Å, lengthen by 0.10 Å.", "The following capture's numbers are only for information, and aren't settled, since the energy of one of its two charges isn't. At a charge of 0 the defect can capture a hole from the valence-band top, which frees 8.06 eV. The atoms then move, by 1.9 amu^½ Å in mass-weighted distance, and give 1.53 eV to phonons, so the emission peaks at 6.53 eV. Of that relaxation, 0.71 eV is the correction for the cell's size, mostly for the ions' polarisation beyond it. The motion and its forces are only those within the cell. By the forces that set off that motion, the phonons' mean energy is 50 meV, and so the Huang–Rhys factor is 31. That makes the band 0.65 eV wide at half its height in the cold, and 0.75 eV at 300 K. The two states' parabolas cross 7.0 eV up, which is the classical barrier to capture without light. Any error in HSE06's gap passes into these energies.", "At a charge of 0 the electron settles deeply on Er, whose empty levels r²SCAN may put far too low, so that charge's energy and levels aren't settled.", "These numbers aren't settled, and are only for information. With the Fermi level at the valence-band top, the formation energy came out at 1.65 eV at a charge of 0. A localised carrier's energy is from an orbital of the distorted cell without it, and moves with its band edge from r²SCAN to HSE06. Counted from the valence-band top, the runs put the level (+1/0) at 8.06 eV.", "HSE06 often makes so wide a gap too narrow, by a few tenths of an eV or, in the widest, by over 2 eV, so levels may lie further from one edge or both than is given, and one just inside the true gap may be missed. The edges' error also passes into the formation energies of charged states, and of those with a shallow or localised carrier.", "The formation energies count from the elements at 0 K, and not from a real growth, since a compound that limits that is held out so that predictions can be checked on it. So they don't tell how readily the defect forms, and may be below zero."], "on HSE06": ["Our DFT code then relaxed the perfect cell and four of the defect's structures in HSE06, on the same lattice. The perfect cell's atoms hardly moved. The valence-band top is the perfect cell's highest level, moved by HSE06's step from its k-point to the true top, and the gap of 9.4 eV is HSE06's by our DFT code.", "At each structure's end our DFT code searched for a lower electronic state, with the net spin free. The atoms were held in that search, so it can miss a state that is lower only once they have moved. For the states that count it found none more than 0.03 eV lower.", "With r²SCAN, VASP also relaxed the states that are stable or nearly so in a larger supercell, of 117 atoms whose images lie 12.8 Å apart, and corrected them likewise. That changed their energies by +0.05 eV at +1 and −0.01 eV at 0. HSE06 wasn't run in that cell, and its energies at those charges are given the same changes. Any other charge takes the change of the nearest one that was repeated without a trapped carrier. Where its own electron is spread and not trapped, that state takes the change of the one without it.", "As the Fermi level rises through the gap, the defect's charge goes from +1 to 0. (+1/0) lies 8.91 eV above the valence-band top and 0.54 eV below the conduction-band bottom. No negative state was found to be stable in the gap (but no starting structure put a second electron into the first one's distortion).", "Counting from the valence-band top, the study from r²SCAN's energies, in the same gap, has (+1/0) at 8.06 eV. That study's energy at a charge of 0 isn't plain r²SCAN's, whose self-interaction tends to spread a carrier. The trapped electron's energy is taken from its orbital, as calculated in the same structure without that carrier. Not all of that study's levels are settled.", "At a charge of +1, it has 8 F at 2.27 Å, where Ca had 8 F at 2.35 Å. At a charge of 0, with one unpaired electron and 32% of the atoms' spin on one Er, it has 8 F at 2.28 to 2.39 Å, where Ca had 8 F at 2.35 Å.", "The defect's own relaxation in HSE06 gained 0.02 eV at +1, 0.20 eV at 0 and 0.03 eV at −1. With self-interaction taken out, the study in r²SCAN traps an electron 1.38 eV from the conduction-band bottom, at a charge of 0. Methods can differ by half an eV or more on such a carrier, even on one structure.", "At a charge of 0 the defect can capture a hole from the valence-band top, which frees 8.91 eV. The atoms then move, by 3.1 amu^½ Å in mass-weighted distance, and give 1.89 eV to phonons, so the emission peaks at 7.01 eV. Of that relaxation, 0.67 eV is the correction for the cell's size, mostly for the ions' polarisation beyond it. The motion and its forces are only those within the cell. By the forces that set off that motion, the phonons' mean energy is 45 meV, and so the Huang–Rhys factor is 42. That makes the band 0.69 eV wide at half its height in the cold, and 0.82 eV at 300 K. The two states' parabolas cross 6.5 eV up, which is the classical barrier to capture without light. Any error in HSE06's gap passes into these energies. Stiff modes rule the phonons' mean energy, so the Huang–Rhys factor is a lower bound. This isn't the light of a transition within Er's own d or f shells, which wasn't calculated. This hybrid's light, as it's calculated here, wasn't checked against measurement.", "HSE06 often makes so wide a gap too narrow, by a few tenths of an eV or, in the widest, by over 2 eV, so levels may lie further from one edge or both than is given, and one just inside the true gap may be missed."], "on DD-RSH-CAM": ["Our DFT code then relaxed the perfect cell and four of the defect's structures in DD-RSH-CAM, on the same lattice. The perfect cell's atoms hardly moved. The valence-band top is the perfect cell's highest level, moved by DD-RSH-CAM's step from its k-point to the true top, and the gap of 13.3 eV is DD-RSH-CAM's by our DFT code. DD-RSH-CAM's share of exact exchange falls from 100% at short range to 46% at long range, which is the inverse of the crystal's electronic permittivity, and is half way between at 0.3 Å.", "At each structure's end our DFT code searched for a lower electronic state, with the net spin free. The atoms were held in that search, so it can miss a state that is lower only once they have moved. For the states that count it found none more than 0.03 eV lower.", "With r²SCAN, VASP also relaxed the states that are stable or nearly so in a larger supercell, of 117 atoms whose images lie 12.8 Å apart, and corrected them likewise. That changed their energies by +0.05 eV at +1 and −0.01 eV at 0. DD-RSH-CAM wasn't run in that cell, and its energies at those charges are given the same changes. Any other charge takes the change of the nearest one that was repeated without a trapped carrier. Where its own electron is spread and not trapped, that state takes the change of the one without it.", "As the Fermi level rises through the gap, the defect's charge goes from +1 to 0, then −1. (+1/0) lies 11.88 eV above the valence-band top and 1.47 eV below the conduction-band bottom. (0/−1) lies 12.49 eV above the valence-band top and 0.85 eV below the conduction-band bottom.", "Counting from the valence-band top, the study from r²SCAN's energies, in HSE06's gap of 9.4 eV, has (+1/0) at 8.06 eV. That puts (+1/0) 1.38 eV below HSE06's conduction-band bottom. That study's energy at a charge of 0 isn't plain r²SCAN's, whose self-interaction tends to spread a carrier. The trapped electron's energy is taken from its orbital, as calculated in the same structure without that carrier. Not all of that study's levels are settled.", "At a charge of +1, it has 8 F at 2.27 Å, where Ca had 8 F at 2.35 Å. At a charge of 0, with one unpaired electron and 34% of the atoms' spin on one Er, it has 8 F at 2.28 to 2.38 Å, where Ca had 8 F at 2.35 Å. At a charge of −1, it has 8 F at 2.27 to 2.49 Å, where Ca had 8 F at 2.35 Å, and lies 0.3 Å off the site.", "The defect's own relaxation in DD-RSH-CAM gained 0.01 eV at +1, 0.24 eV at 0 and 0.06 eV at −1. With self-interaction taken out, the study in r²SCAN traps an electron 1.38 eV from the conduction-band bottom, at a charge of 0. Methods can differ by half an eV or more on such a carrier, even on one structure.", "At a charge of 0 the defect can capture a hole from the valence-band top, which frees 11.88 eV. The atoms then move, by 3.0 amu^½ Å in mass-weighted distance, and give 1.96 eV to phonons, so the emission peaks at 9.91 eV. Of that relaxation, 0.69 eV is the correction for the cell's size, mostly for the ions' polarisation beyond it. The motion and its forces are only those within the cell. By the forces that set off that motion, the phonons' mean energy is 46 meV, and so the Huang–Rhys factor is 43. That makes the band 0.71 eV wide at half its height in the cold, and 0.84 eV at 300 K. The two states' parabolas cross 12.5 eV up, which is the classical barrier to capture without light. Any error in DD-RSH-CAM's gap passes into these energies. Stiff modes rule the phonons' mean energy, so the Huang–Rhys factor is a lower bound. This isn't the light of a transition within Er's own d or f shells, which wasn't calculated. This hybrid's light, as it's calculated here, wasn't checked against measurement.", "No starting structure put a second electron into the first one's distortion, so a state with two may lie lower than any here, which would deepen its level or add one.", "In our tests on seven alkali halides, DD-RSH-CAM's gap was within 0.45 eV of the measured one in five, and 0.8 and 1.3 eV too wide in the two fluorides. So this gap may be too wide, and levels may lie nearer one edge or both than is given."]}, "run_times": ["HSE06 single point, with a search for lower states, in our DFT code, 2 runs (60 atoms): 194 to 210 s each on 8 vCPUs (AMD EPYC, Intel Xeon).", "HSE06 relaxation, with a search for lower states, in our DFT code, 5 runs (60 atoms): 82 to 1,515 s each on 8 vCPUs (AMD EPYC, Intel Xeon).", "HSE06 band edges of the host in our DFT code (3 atoms): 7 s on 16 vCPUs (AMD EPYC).", "DD-RSH-CAM single point, with a search for lower states, in our DFT code, 2 runs (60 atoms): 188 to 270 s each on 8 vCPUs (AMD EPYC).", "DD-RSH-CAM relaxation, with a search for lower states, in our DFT code, 5 runs (60 atoms): 139 to 2,751 s each on 8 vCPUs (AMD EPYC, Intel Xeon).", "DD-RSH-CAM band edges of the host in our DFT code (3 atoms): 8 s on 16 vCPUs (AMD EPYC).", "HSE06 single point of a reference in our DFT code, 2 runs (1 to 2 atoms): 13 to 30 s each on 8 vCPUs (AMD EPYC).", "r²SCAN single point, with a search for lower states, in our DFT code, 3 runs (60 atoms): 30 to 81 s each on 8 vCPUs (AMD EPYC, Intel Xeon).", "r²SCAN single point of a reference in our DFT code, 2 runs (1 to 2 atoms): 3 to 18 s each on 8 vCPUs (AMD EPYC, Intel Xeon)."]}